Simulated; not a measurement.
{"formula": "K6MnSe4", "space_group": "P6_3mc", "property": "Bader charges", "method": {"name": "r²SCAN+rVV10, with Bader's analysis of the density", "program": "our DFT code", "known_error": "In our tests on over 100 crystals, our DFT code's and VASP's mean charges of an element differed by 0.01 e in the median, and by about 0.3 e at most, in perchlorates, where our DFT code's match a calculation with all the electrons."}, "notes": ["A Bader charge is not an oxidation state: in a salt it's usually smaller, and in an alloy it also counts how the atoms share the space.", "Our own script averages the atoms' charges, and gives any maximum of the density on a bond between two like atoms of a non-metal or metalloid to those atoms.", "The remaining notes are on the crystal's structure and ground state.", "Without a U, the gap in r²SCAN+rVV10 of a compound with moments on an open d shell can be several times too narrow.", "r²SCAN+rVV10 can choose the wrong magnetic order, or give one to a crystal that really has none."], "structure": {"cell": {"a": 10.207, "c": 7.835}, "sites": [["K", "6c", 0.1472, 0.8528, 0], ["K", "6c", 0.4732, 0.5268, 0.3186], ["Mn", "2b", "1/3", "2/3", 0.7016], ["Se", "2b", "1/3", "2/3", 0.0299], ["Se", "6c", 0.1948, 0.8052, 0.601]], "relaxed_in": "r²SCAN+rVV10", "starting_structure": "a measured one from the Crystallography Open Database"}, "values": {"mean_charges_e": {"K": 0.78, "Mn": 1.04, "Se": -1.43}, "mean_basin_volumes_Å3": {"K": 22.9, "Mn": 15.2, "Se": 46.8}}, "ground_state": {"method": "r²SCAN+rVV10", "program": "our DFT code", "energy_above_hull_meV_per_atom": 0, "magnetic_order": "antiferromagnetic"}, "notes_on_the_results": {"notes": ["The basins leave out 4% of the cell, where the density is under 0.001 electrons per bohr³.", "The remaining notes are on the crystal's structure and ground state.", "The spins lie 7.1 Å or more apart and hardly couple, so they would be paramagnetic at all but the lowest temperatures."]}, "run_times": {"this_property": ["Our DFT code, r²SCAN+rVV10 single point with Bader charges (22 atoms, 80 k-points, spin-polarised): 85 s on 16 vCPUs (AMD EPYC)."]}}